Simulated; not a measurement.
{"material": "amorphous SiO₂/largely crystalline HfO₂ with an oxide layer of 50% La and 50% Sc", "family": "dipole layers between amorphous silica and largely crystalline hafnia", "design": {"dopant": "La", "codopant": "Sc", "share": 50}, "added_cations_1e14_per_cm2": {"La": 3.63, "Sc": 3.63}, "method": "Learned potentials made this structure. NEP89 quenched the two films, and PET-MAD relaxed them, and then, with every mass set to 25 u, melted the middle of the stack at 5000 K, held it at 3200 K for 4.5 ps, cooled it to 1400 K in 9 ps and then to 100 K, and relaxed it. r²SCAN at 500 eV (PAW, Γ point, dipole correction) then relaxed it for up to 12 steps, towards 0.12 eV/Å. Atoms tagged 0 stayed where the potentials put them, and those tagged 2 moved as one body. The undoped stacks' and crystalline oxides' values were calculated beforehand in the DFT code, with the same PAW files. A threshold shift is the vacuum step of a blank, which is the same stack with a layer of HfO₂, less this stack's.", "check_against_measurements": "This method missed its check: for six elements, differences between mean shifts were 0.32 V off, where 0.25 was allowed and predicting no change gives 0.44. That supports a large change's direction, and not its size. The other quantities are unchecked. Measured with Sc alone, in other stacks: −0.05 V for a whole film of its oxide, with fixed charge taken out (Adachi et al., ECS Transactions 11(4), 157, 2007).", "limits": "There is no silicon channel, gate metal or fixed charge, and the layer was put at the interface by hand. The potentials have no explicit long-range electrostatics. PET-MAD's energies favour large dipoles more than r²SCAN's do, so it probably exaggerates differences between layers. The slab's free faces can set its gap. The melt's height is fixed by an assumed volume for each oxide, which the added thickness mostly repeats.", "note": "This is one small glass. Its step scatters from glass to glass by 0.6 to 1.2 V, depending on the layer, so only the mean of many is a prediction. A state's shares are as the DFT code divides it among the atoms, and another division would give other shares.", "zero_of_the_shifts": "The blank only adds HfO₂ to HfO₂, which should shift nothing, yet its vacuum step lies 0.26 ± 0.05 V from that of the stack with no layer, for an unknown cause. So the zero of these shifts is unsure by about that much, and those from the blank were mostly more negative than the measured ones.", "threshold_shift_of_all_cells_V": {"mean": -0.437, "standard_error": 0.065, "cells": 128, "mean_from_the_stack_with_no_layer": -0.172}, "r2SCAN": {"vacuum_step_hafnia_less_silica_eV": -2.602, "slab_gap_eV": 3.627, "highest_filled_state_shares": {"Si": 0.03, "O": 0.94, "Hf": 0.0, "La": 0.02, "Sc": 0.0}, "lowest_empty_state_shares": {"Si": 0.0, "O": 0.39, "Hf": 0.61, "La": 0.0, "Sc": 0.0}, "threshold_shift_V": 0.909, "largest_force_left_eV_per_angstrom": 0.086, "dopants": {"La": {"effective_coordination_number": 5.72, "oxygen_bond_angstrom": 2.425, "share_of_its_oxygens_on_Si": 0.54, "share_of_its_oxygens_on_Hf": 0.5}, "Sc": {"effective_coordination_number": 4.56, "oxygen_bond_angstrom": 2.025, "share_of_its_oxygens_on_Si": 0.6, "share_of_its_oxygens_on_Hf": 0.33}}, "Si_O_Si_bridges": 39, "oxygens_on_one_Si": 18, "O_O_bonds": 0}, "structure_from_the_learned_potentials": {"cell_angstrom": [10.5, 10.5, 29.0], "elements": "Si O O O O O Si O O O O O Si Si O Si O O O Si O O O Si O Si Si Si O O Si Si O Si Si Si O O O Si Si O Si O O Si O O O O O Si O Si O O O O Si O Si O Si O O O O O O O O O O O O O O O Hf Hf O O O O O Hf Hf Hf Hf O O O O O O O Hf O Hf Hf O Hf O Hf Hf O O O O O Hf O O O O O O Hf O O O Hf O O Hf Hf O Hf O O Hf O Hf Hf O Hf O O O O O O Hf Hf O La O La Sc Sc O O O Sc Sc La O La O O O O O O", "tags": "11011111001111111000010010000111011000100000100000101010101000101110011111122212122121211121221121222221222111211212211212111112221221221112221111111111111111111111", "positions_angstrom": [[0.471, 1.023, 11.241], [0.793, 6.119, 12.028], [5.498, 1.942, 7.72], [5.808, 8.071, 11.807], [6.016, 0.145, 11.337], [1.716, 0.44, 10.408], [2.09, 6.255, 9.34], [8.073, 0.913, 12.616], [8.62, 5.064, 6.62], [3.021, 6.167, 7.926], [5.96, 1.677, 13.875], [0.776, 1.895, 12.533], [5.471, 9.208, 10.691], [6.505, 0.591, 12.818], [6.295, 0.182, 18.126], [9.083, 10.185, 12.874], [8.737, 5.755, 12.584], [2.45, 4.68, 5.717], [6.457, 4.384, 7.949], [3.416, 8.642, 6.181], [3.221, 0.674, 7.36], [8.348, 5.747, 9.127], [1.993, 8.897, 6.977], [6.089, 3.212, 6.898], [1.681, 4.801, 15.982], [8.752, 9.887, 7.242], [2.376, 6.126, 6.411], [6.188, 8.374, 7.732], [5.011, 3.895, 5.894], [3.078, 5.079, 13.018], [2.373, 6.342, 12.288], [6.59, 2.898, 14.897], [9.232, 0.253, 5.943], [2.701, 8.396, 14.879], [0.311, 4.1, 16.653], [0.744, 7.982, 7.504], [3.233, 3.182, 7.713], [9.786, 8.64, 7.415], [1.083, 7.55, 9.042], [7.53, 5.58, 7.736], [8.826, 3.444, 6.521], [0.48, 1.343, 7.56], [0.002, 1.269, 6.0], [3.533, 9.895, 5.151], [1.166, 4.961, 9.526], [3.462, 3.5, 6.113], [7.404, 2.807, 6.05], [4.726, 8.61, 7.114], [8.807, 0.345, 8.561], [3.287, 2.171, 5.206], [4.291, 8.479, 15.175], [3.953, 1.818, 8.262], [3.441, 0.838, 12.393], [2.821, 0.724, 5.754], [7.92, 3.591, 14.402], [9.991, 2.781, 5.594], [6.713, 2.095, 16.352], [9.069, 2.975, 8.063], [6.754, 8.257, 13.099], [6.768, 6.92, 7.314], [9.789, 1.638, 8.62], [0.836, 6.633, 6.573], [3.277, 0.476, 10.842], [7.237, 9.408, 7.068], [3.934, 1.586, 9.835], [10.134, 1.974, 10.168], [9.698, 10.151, 14.32], [3.229, 7.18, 5.5], [1.272, 0.677, 5.24], [2.939, 6.586, 10.747], [6.336, 9.728, 13.76], [6.156, 8.72, 9.323], [0.931, 8.956, 19.972], [9.259, 5.406, 20.016], [8.839, 1.83, 20.172], [10.047, 5.386, 23.8], [1.99, 5.392, 23.839], [7.558, 3.644, 22.031], [3.449, 4.291, 14.782], [0.842, 0.136, 23.42], [7.048, 5.691, 16.326], [10.084, 3.635, 21.843], [1.991, 8.885, 23.839], [6.678, 8.61, 16.664], [4.791, 5.398, 23.781], [10.24, 0.101, 19.609], [3.422, 8.89, 22.305], [10.159, 3.431, 19.723], [2.723, 5.614, 17.629], [3.597, 8.893, 20.152], [4.793, 1.897, 23.783], [3.696, 10.379, 17.954], [10.084, 7.138, 21.843], [4.832, 7.142, 21.823], [3.62, 1.867, 20.103], [3.955, 5.804, 16.011], [8.675, 5.393, 22.327], [8.794, 0.058, 18.15], [8.674, 1.893, 22.327], [0.842, 7.138, 23.422], [7.56, 7.145, 22.032], [6.083, 0.146, 23.415], [4.791, 8.895, 23.779], [2.355, 8.77, 18.445], [0.843, 3.637, 23.422], [2.304, 0.138, 22.021], [4.832, 3.641, 21.826], [0.366, 2.541, 16.33], [9.683, 7.172, 14.714], [3.978, 5.43, 20.135], [6.084, 3.644, 23.414], [8.893, 3.408, 18.193], [8.887, 8.874, 20.199], [7.231, 5.395, 23.844], [6.092, 1.877, 19.876], [2.306, 3.641, 22.024], [10.047, 8.894, 23.799], [7.497, 8.882, 18.508], [6.694, 7.065, 14.139], [1.993, 1.887, 23.839], [6.753, 6.78, 18.91], [6.084, 7.145, 23.412], [3.021, 2.336, 15.149], [0.971, 10.182, 17.828], [5.017, 7.236, 19.764], [7.992, 5.342, 17.987], [2.084, 9.901, 14.735], [3.423, 1.89, 22.307], [7.234, 1.897, 23.849], [7.556, 0.147, 22.033], [4.808, 3.553, 19.659], [7.231, 8.896, 23.845], [3.422, 5.392, 22.307], [4.89, 0.186, 19.672], [2.303, 7.14, 22.02], [8.674, 8.896, 22.326], [1.431, 6.859, 18.699], [1.948, 7.907, 16.288], [2.416, 7.571, 13.453], [4.831, 0.143, 21.826], [10.051, 1.887, 23.796], [10.082, 0.134, 21.84], [10.223, 7.279, 19.727], [7.449, 1.948, 18.395], [0.908, 4.263, 18.252], [2.179, 1.846, 17.591], [6.102, 9.001, 19.965], [5.346, 10.463, 16.007], [9.878, 7.239, 12.819], [2.124, 1.168, 13.82], [10.154, 10.164, 11.663], [6.519, 3.996, 18.649], [9.108, 7.464, 18.029], [8.305, 5.536, 14.653], [5.608, 7.02, 15.926], [10.17, 8.912, 16.122], [5.353, 3.918, 14.821], [9.71, 4.718, 10.558], [8.289, 8.71, 12.574], [3.621, 3.822, 18.032], [3.904, 9.513, 10.478], [0.841, 1.81, 19.568], [3.958, 7.313, 18.066], [9.54, 5.064, 16.422]]}, "structure_after_r2SCAN": {"cell_angstrom": [10.5, 10.5, 29.0], "elements": "Si O O O O O Si O O O O O Si Si O Si O O O Si O O O Si O Si Si Si O O Si Si O Si Si Si O O O Si Si O Si O O Si O O O O O Si O Si O O O O Si O Si O Si O O O O O O O O O O O O O O O Hf Hf O O O O O Hf Hf Hf Hf O O O O O O O Hf O Hf Hf O Hf O Hf Hf O O O O O Hf O O O O O O Hf O O O Hf O O Hf Hf O Hf O O Hf O Hf Hf O Hf O O O O O O Hf Hf O La O La Sc Sc O O O Sc Sc La O La O O O O O O", "tags": "11011111001111111000010010000111011000100000100000101010101000101110011111122212122121211121221121222221222111211212211212111112221221221112221111111111111111111111", "positions_angstrom": [[0.407, 0.925, 11.155], [0.715, 5.937, 11.923], [5.498, 1.942, 7.72], [5.601, 7.957, 11.721], [5.86, 0.034, 11.229], [1.649, 0.425, 10.279], [2.047, 6.196, 9.287], [7.986, 0.782, 12.399], [8.62, 5.064, 6.62], [3.021, 6.167, 7.926], [5.881, 1.544, 13.708], [0.668, 1.701, 12.511], [5.323, 9.101, 10.6], [6.431, 0.464, 12.666], [6.184, 0.036, 17.883], [8.971, 10.027, 12.606], [8.641, 5.663, 12.399], [2.45, 4.68, 5.717], [6.457, 4.384, 7.949], [3.416, 8.642, 6.181], [3.221, 0.674, 7.36], [8.337, 5.768, 9.118], [1.993, 8.897, 6.977], [6.089, 3.212, 6.898], [1.592, 4.598, 15.724], [8.752, 9.887, 7.242], [2.376, 6.126, 6.411], [6.188, 8.374, 7.732], [5.011, 3.895, 5.894], [2.974, 4.834, 12.871], [2.295, 6.135, 12.183], [6.538, 2.771, 14.69], [9.232, 0.253, 5.943], [2.594, 8.188, 14.731], [0.216, 3.894, 16.37], [0.744, 7.982, 7.504], [3.233, 3.182, 7.713], [9.786, 8.64, 7.415], [1.07, 7.52, 9.038], [7.53, 5.58, 7.736], [8.826, 3.444, 6.521], [0.48, 1.343, 7.56], [0.002, 1.269, 6.0], [3.533, 9.895, 5.151], [1.13, 4.894, 9.396], [3.462, 3.5, 6.113], [7.404, 2.807, 6.05], [4.726, 8.61, 7.114], [8.807, 0.345, 8.561], [3.287, 2.171, 5.206], [4.184, 8.34, 14.986], [3.953, 1.818, 8.262], [3.312, 0.632, 12.327], [2.821, 0.724, 5.754], [7.88, 3.416, 14.177], [9.991, 2.781, 5.594], [6.621, 1.974, 16.143], [9.069, 2.975, 8.063], [6.665, 8.12, 12.915], [6.768, 6.92, 7.314], [9.789, 1.638, 8.62], [0.836, 6.633, 6.573], [3.199, 0.388, 10.746], [7.237, 9.408, 7.068], [3.913, 1.541, 9.833], [10.1, 1.974, 10.167], [9.585, 9.943, 14.048], [3.229, 7.18, 5.5], [1.272, 0.677, 5.24], [2.902, 6.453, 10.693], [6.319, 9.595, 13.614], [6.146, 8.656, 9.315], [0.804, 8.772, 19.732], [9.138, 5.232, 19.749], [8.698, 1.666, 19.905], [9.916, 5.217, 23.526], [1.859, 5.223, 23.566], [7.427, 3.474, 21.758], [3.403, 4.055, 14.612], [0.711, -0.033, 23.146], [6.95, 5.526, 16.088], [9.954, 3.466, 21.569], [1.86, 8.716, 23.566], [6.549, 8.455, 16.43], [4.661, 5.229, 23.508], [10.118, -0.081, 19.342], [3.292, 8.721, 22.031], [10.03, 3.256, 19.449], [2.596, 5.455, 17.37], [3.478, 8.716, 19.895], [4.662, 1.728, 23.509], [3.578, 10.201, 17.704], [9.953, 6.968, 21.57], [4.702, 6.973, 21.549], [3.487, 1.707, 19.823], [3.853, 5.626, 15.774], [8.544, 5.224, 22.054], [8.682, -0.125, 17.877], [8.544, 1.724, 22.053], [0.712, 6.969, 23.148], [7.43, 6.976, 21.758], [5.952, -0.023, 23.141], [4.661, 8.726, 23.505], [2.239, 8.588, 18.207], [0.713, 3.468, 23.148], [2.173, -0.031, 21.748], [4.701, 3.472, 21.553], [0.299, 2.336, 16.032], [9.579, 7.028, 14.509], [3.855, 5.261, 19.871], [5.954, 3.475, 23.141], [8.79, 3.225, 17.911], [8.76, 8.707, 19.935], [7.101, 5.226, 23.57], [5.954, 1.716, 19.627], [2.176, 3.472, 21.751], [9.917, 8.725, 23.525], [7.371, 8.722, 18.245], [6.62, 6.923, 13.946], [1.863, 1.718, 23.566], [6.642, 6.612, 18.652], [5.954, 6.976, 23.138], [3.054, 2.071, 15.051], [0.863, 10.011, 17.613], [4.907, 7.065, 19.498], [7.893, 5.176, 17.728], [1.9, 9.66, 14.601], [3.293, 1.721, 22.034], [7.104, 1.728, 23.576], [7.426, -0.022, 21.759], [4.69, 3.395, 19.389], [7.101, 8.728, 23.572], [3.292, 5.224, 22.033], [4.771, 0.019, 19.405], [2.173, 6.971, 21.746], [8.544, 8.727, 22.052], [1.323, 6.659, 18.501], [1.855, 7.671, 16.133], [2.334, 7.352, 13.337], [4.7, -0.026, 21.552], [9.921, 1.718, 23.522], [9.952, -0.035, 21.567], [10.1, 7.104, 19.46], [7.329, 1.797, 18.155], [0.8, 4.052, 17.981], [2.083, 1.682, 17.399], [5.974, 8.835, 19.695], [5.219, 10.349, 15.761], [9.806, 7.128, 12.623], [2.001, 0.959, 13.759], [10.064, 10.043, 11.419], [6.427, 3.837, 18.431], [9.0, 7.298, 17.767], [8.22, 5.387, 14.41], [5.501, 6.856, 15.71], [10.064, 8.773, 15.885], [5.324, 3.814, 14.591], [9.669, 4.602, 10.434], [8.17, 8.56, 12.302], [3.533, 3.659, 17.754], [3.777, 9.418, 10.317], [0.695, 1.633, 19.338], [3.857, 7.141, 17.813], [9.458, 4.878, 16.17]]}, "run_times": ["melt and quench of 2 cells with the learned potential PET-MAD, 64 runs (164 atoms): 2,180 to 5,998 s each on 4 vCPUs (AMD EPYC, Intel Xeon).", "r²SCAN relaxation, 128 runs (164 atoms): 141 to 934 s each on 16 vCPUs (AMD EPYC, Intel Xeon).", "HSE06 single point, 4 runs (164 atoms): 595 to 769 s each on 16 vCPUs (AMD EPYC, Intel Xeon)."]}